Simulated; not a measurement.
{"formula": "RbV3F9", "space_group": "P6/mmm", "property": "band gap", "method": {"name": "HSE06, without phonons or spin–orbit coupling", "program": "dft", "known_error": "In our tests HSE06 and r²SCAN disagreed on which magnets are half-metals, as on Co₂MnSi and Co₂FeSi, and we have no test of one spin's gap against measurement."}, "notes": ["HSE06 exaggerates a metal's splitting of the spins, and can make a half-metal of one that really has no such gap, or no moments.", "The calculation keeps the crystal's symmetry, so it could miss a gap that needs orbitals or charges to order, or atoms to pair.", "The remaining notes are on the crystal's structure and ground state.", "r²SCAN+U can choose the wrong magnetic order, or give one to a crystal that really has none."], "caution": "The crystal's structure or ground state is in some doubt; see the notes after the results.", "structure": {"cell": {"a": 7.504, "c": 3.909}, "sites": [["Rb", "1a", 0, 0, 0], ["V", "3g", 0.5, 0, 0.5], ["F", "3f", 0.5, 0, 0], ["F", "6m", 0.2013, 0.4026, 0.5]], "relaxed_in": "r²SCAN+U (U = 1 eV on V)", "starting_structure": "a calculated one from the Alexandria database"}, "values": {"band_gap_eV": 0.0, "gap_of_one_spin_eV": 8.64, "sizes_of_the_largest_moments_within_atomic_spheres_μB": {"V": 1.78}}, "ground_state": {"method": "r²SCAN+U", "program": "dft", "energy_above_hull_meV_per_atom": 0, "band_gap_eV": 0.0, "magnetic_order": "ferromagnetic"}, "notes_on_the_results": {"notes": ["It is a half-metal in HSE06: the minority spin has a gap of 8.64 eV, with the Fermi level about 6.3 eV above the gap's lower edge.", "In r²SCAN+U it is a half-metal too.", "The remaining notes are on the crystal's structure and ground state.", "The crystal comes out as a metal with its U, which suits insulators: a U favours moments, and an order of charges or orbitals that would open a gap can be missed."]}, "run_times": {"this_property": ["HSE06 single point with band energies, 2 runs (13 atoms, 112 k-points, bands at 8 k-points, spin-polarised): 1.7 to 2.4 min each on 16 vCPUs (Intel Xeon).", "PBEsol+U single point, 2 runs (13 atoms, 16 k-points, spin-polarised): 8 s each on 4 vCPUs (Intel Xeon).", "PBEsol+U search for the lowest filling of the orbitals (13 atoms, 16 k-points, spin-polarised, light settings): 53 s on 4 vCPUs (Intel Xeon).", "Together these used 70 vCPU-minutes."]}}